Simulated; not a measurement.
{"formula": "Ba2NdAlO5", "space_group": "P2_1", "property": "orbital make-up of the electronic states", "method": {"name": "r²SCAN, with Löwdin's projections of the states", "program": "our DFT code", "known_error": "In our tests on 61 crystals, our DFT code and VASP agreed within 0.05 eV on a centre and 1 point on a share nine times in ten, but another choice of orbitals often changes a share by 10 to 60% of itself, and typically moves a centre by 0.1 eV, or by 0.3 for an early metal's d and 0.7 for a metal's p."}, "notes": ["Our DFT code projects the states on free atoms' orbitals, made orthogonal by Löwdin's method, and our own script averages over energy, so counts and shares are approximate.", "A shell's centre is the mean energy of the middle 80% of its filled states, over all its element's atoms, and its marks are the means around their 10% and 90% points. Its count includes its share of the bonds, so a formally empty shell has one too.", "What a shell has below the lowest energy that is counted, as in the 2s bands of N, O and F, is left out, so its count can be short.", "Energies are from the valence-band top, and states are counted down to −12 eV, or −17 for Ba 5p. A shell may have gaps between its marks, so its centre is a mean and needn't be a level. Weight in a distant band can pull a mark far out, and the centre too.", "The shares of the highest filled and the lowest empty state are means over any states that are degenerate with them. Those within 0.3 eV can differ, since a flatter band nearby can outweigh that state.", "The rest of the states lies in shells that aren't named, such as most elements' outer s, or in no orbital, as between the atoms. At the lowest empty state it is so large that the named shells are a poor description. Most metals' empty p shells aren't projected on, so their neighbours' counts and shares take in part of that weight.", "The empty d shell of Ba is projected on for the shares, and not for the counts.", "The d shells of Ba and Nd are wide enough to take in part of the neighbours' states, so their weight in the filled states can be too high.", "These states are calculated without spin–orbit coupling, which would split Ba 5p.", "The remaining notes are on the crystal's structure and ground state.", "Nd is calculated as trivalent, with its 4f electrons held in the core, so their moment and levels are left out. Its PAW file is pslibrary's, regenerated with an added f projector that was set by agreement with VASP.", "The gap in r²SCAN is usually too narrow, but the 4f levels that are left out, above all Pr's and Tb's, can really lie inside a wide gap, and make the real one narrower still."], "structure": {"cell": {"a": 7.371, "b": 6.145, "c": 7.567, "beta": 118.19}, "sites": [["Ba", "2a", 0.1379, 0, 0.3967], ["Ba", "2a", 0.2984, 0.5027, 0.1448], ["Nd", "2a", 0.4048, 0.4981, 0.6703], ["Al", "2a", 0.17, 0.9837, 0.8349], ["O", "2a", 0.0904, 0.5221, 0.3501], ["O", "2a", 0.2193, 0.016, 0.0862], ["O", "2a", 0.2305, 0.7143, 0.7981], ["O", "2a", 0.3156, 0.1716, 0.7759], ["O", "2a", 0.4988, 0.7655, 0.5144]], "relaxed_in": "r²SCAN", "starting_structure": "a calculated one from the Materials Project"}, "values": {"filled_shells": {"Ba 5p": {"electrons_per_atom": 5.9, "centre_eV": -10.78, "lower_mark_eV": -11.1, "upper_mark_eV": -10.1}, "Nd 5d": {"electrons_per_atom": 1.4, "centre_eV": -1.94, "lower_mark_eV": -5.0, "upper_mark_eV": -0.8}, "Al 3p": {"electrons_per_atom": 0.8, "centre_eV": -2.46, "lower_mark_eV": -5.2, "upper_mark_eV": -1.4}, "O 2p": {"electrons_per_atom": 5.2, "centre_eV": -1.35, "lower_mark_eV": -3.0, "upper_mark_eV": -0.3}}, "shares_within_0.3_eV_of_the_valence_band_top_percent": {"O 2p": 93, "Ba 5d": 2, "Nd 5d": 1, "the rest": 4}, "shares_within_0.3_eV_of_the_conduction_band_bottom_percent": {"Ba 5d": 48, "Nd 5d": 19, "O 2p": 7, "Al 3p": 1, "the rest": 24}, "shares_of_the_highest_filled_state_percent": {"O 2p": 94, "Ba 5d": 2, "Nd 5d": 1, "the rest": 3}, "shares_of_the_lowest_empty_state_percent": {"Ba 5d": 21, "Nd 5d": 10, "O 2p": 3, "Al 3p": 1, "the rest": 65}}, "ground_state": {"method": "r²SCAN", "program": "our DFT code", "energy_above_hull_meV_per_atom": 14, "magnetic_order_without_4f_moments": "none"}, "notes_on_the_results": {"notes": ["The highest energy at which Ba 5p holds most of the states is −10.40 eV, and the next band begins 6.45 eV above that."]}, "run_times": {"this_property": ["Our DFT code, r²SCAN single point with density of states, 2 runs (18 atoms, 4×4×4 k-mesh, 9×9×9 k-mesh for the density of states): 92 s to 2.6 min each on 16 vCPUs (AMD EPYC).", "Of these, the runs added for the analysis of the shells (methods run: r²SCAN) used 42 vCPU-minutes.", "Of these, the runs added for the analysis of the band edges (methods run: r²SCAN) used 25 vCPU-minutes.", "A calculation may also rest on runs that weren't added for it."]}}